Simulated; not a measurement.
{"formula": "Al3BN4", "space_group": "Cm", "property": "second-order optical susceptibility", "method": {"name": "r²SCAN perturbation theory to third order, for the electrons at low frequency with the ions held", "program": "The DFT code for the response for the crystal's structure, with our own scripts for the figures over directions", "known_error": "In our tests on 17 crystals with gaps over 1.5 eV in r²SCAN, a main entry was typically 15% from the one measured with infrared light and at worst 3 times it, in NaNO₂, and small entries were far rougher."}, "notes": ["The response has local fields but no excitons, and keeps r²SCAN's own gap, which is about 4.5 eV on its k-mesh, though a mesh can miss the band edges.", "d is half of χ⁽²⁾, in Voigt's notation with x along a, y along b and z normal to both. Symmetry, and Kleinman's at low frequency, gives the entries that aren't listed, and all change sign in the inverted crystal.", "A powder's d is Kurtz and Perry's root mean square over orientations, which ignores phase matching. The largest d is a size, without its sign.", "Miller's ratio is the powder's d over the cube of the mean linear susceptibility.", "The remaining notes are on the crystal's structure and ground state.", "The gap in r²SCAN is typically 20 to 30% too narrow, by our tests."], "caution": "Some of these results are doubtful; see the notes after them.", "values": {"powder_d_pm_per_V": 1.45, "largest_d_with_pump_and_harmonic_polarised_alike_pm_per_V": 2.43, "light_polarised_for_that_d": "at θ = 65° from z and φ = 0° from x", "d_pm_per_V": {"d11": 1.87, "d33": -1.85, "d13": 1.08, "d32": 0.83, "d31": 0.63, "d12": -0.44}, "refractive_indices_for_light_polarised": {"at θ = 55° from z and φ = 180° from x": 2.102, "along b": 2.123, "at θ = 35° from z and φ = 0° from x": 2.136}, "miller_ratio_pm_per_V": 0.034}, "structure": {"cell": {"a": 10.835, "b": 2.993, "c": 5.17, "beta": 117.64}, "sites": [["Al", "2a", 0, 0, 0], ["Al", "2a", 0.2391, 0, 0.5791], ["Al", "2a", 0.4838, 0, 0.4781], ["B", "2a", 0.7332, 0, 0.0493], ["N", "2a", 0.0495, 0, 0.3857], ["N", "2a", 0.2869, 0, 0.2625], ["N", "2a", 0.5668, 0, 0.8904], ["N", "2a", 0.7998, 0, 0.8281]], "relaxed_in": "r²SCAN", "starting_structure": "an ordered model of a disordered alloy, made by putting other elements into a structure from the Materials Project or the Crystallography Open Database and relaxing it with the learned potential PET-OMat"}, "ground_state": {"method": "r²SCAN", "program": "dft", "energy_above_hull_meV_per_atom": 259, "magnetic_order": "none"}, "notes_on_the_results": {"notes": ["A vibration at Γ is imaginary, at 141i cm⁻¹, so in r²SCAN the crystal would distort, unless zero-point motion or heat holds it. The values are for the structure as it stands.", "The structure was relaxed with older ones."]}, "run_times": {"this_property": ["r²SCAN DFPT Raman tensors and χ⁽²⁾ with their ground state (8 atoms, 108 k-points, further k-points of its own for the field's response): 31 s on 16 vCPUs (Intel Xeon)."]}}